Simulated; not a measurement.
{"formula": "Rb5LiO2Te", "space_group": "P4/mmm", "property": "point defect", "of": {"defect": "O on Te's site"}, "method": {"name": "r²SCAN+rVV10 supercell at one k-point, searched from several starting structures in PBEsol, relaxed in VASP, given its energies by single points in our DFT code, corrected for its size, and set against HSE06's band edges", "program": "VASP 6.6.1 for the supercells' structures, with our DFT code for their energies, our DFT code for the band edges and the permittivity, and pydefect 0.10.1 for the correction", "known_error": "This sort of defect wasn't checked systematically, but donors' levels deeper than 0.1 eV were 0.4 eV from measured ones on average, and anion vacancies' 0.6 eV, and localised holes were up to 0.8 eV too deep; formation energies were 0.5 eV off for Schottky and Frenkel pairs, nearly all in halides, and a like calculation of neutral oxygen vacancies was 0.8 eV off. All those tests but the oxygen vacancies' had VASP's energies for the supercells, and not our DFT code's. The cells weren't relaxed again in our DFT code, which would usually change the energies only slightly. A capture's relaxation and emission peak are more sensitive to that."}, "notes": ["Charges from +2 to −2 were calculated, in a supercell of 54 atoms whose images lie 12.3 Å apart. There, at one mean-value k-point, away from Γ, VASP relaxed twelve defect structures with PBEsol, and then, with r²SCAN+rVV10, the best at each charge that the defect held. A relaxation stops, often at its first step in the second functional, once it is predicted to gain under 4 meV more in the first or 8 meV in the second, and that gain is counted. One that runs out of steps may have up to 50 meV left. The size correction (after Kumagai and Oba) uses a static permittivity of 7.4 to 7.7 by axis.", "O₂ is taken as no richer than at 1000 K and 1 bar, and all else is at 0 K.", "An electron that might trap itself beside it wasn't sought. Only the nearest neighbours are listed, so longer bonds may be left out.", "The remaining notes are on the crystal's structure and ground state.", "Without spin–orbit coupling, a narrow gap in r²SCAN+rVV10 of a compound of Sb, Te, Hg or Tl can be too wide as well as too narrow."], "caution": "Some of these results are doubtful; see the notes after them.", "values": {"host_band_gap_eV": 1.95, "stable_charges": [1, 0], "transition_levels": [{"charges": "+1/0", "above_valence_band_eV": 0.61, "below_conduction_band_eV": 1.34, "kind": "hole localised at the defect"}], "formation_energy_with_fermi_level_at_valence_band_top_eV": {"+1": 0.43, "0": 1.04}, "formation_energy_with_fermi_level_in_mid_gap_eV": 1.04, "growth_for_these_energies": {"favours_the_defect": "most", "chemical_potentials_from_elements_at_0_K_eV": {"O": -2.26, "Te": -2.67}, "in_equilibrium_with": ["the phases into which the crystal would decompose, in its place", "solid Rb₂O from the Materials Project", "solid Rb₆OTe₂ from Alexandria"]}, "unpaired_electrons": {"+1": 1, "0": 0}, "capture_of_a_carrier": {"charge_before": 1, "captures": "electron", "zero_phonon_line_eV": 1.34, "relaxation_energy_eV": 0.48, "mean_phonon_energy_meV": 22, "huang_rhys_factor": 22.1, "classical_barrier_to_nonradiative_capture_eV": 0.39, "emission_peak_if_radiative_eV": 0.87, "emission_width_at_300_K_eV": 0.38}}, "structure": {"cell": {"a": 5.541, "c": 9.422}, "sites": [["Rb", "1a", 0, 0, 0], ["Rb", "4i", 0, 0.5, 0.2624], ["Li", "1b", 0, 0, 0.5], ["O", "2g", 0, 0, 0.3127], ["Te", "1c", 0.5, 0.5, 0]], "relaxed_in": "r²SCAN+rVV10", "starting_structure": "a calculated one from the Alexandria database"}, "ground_state": {"method": "r²SCAN+rVV10", "program": "our DFT code", "energy_above_hull_meV_per_atom": 41, "magnetic_order": "none"}, "notes_on_the_results": {"notes": ["Aligned by the mean electrostatic potential, HSE06's valence-band top lies 0.60 eV below r²SCAN+rVV10's, and its conduction-band bottom 0.41 eV above r²SCAN+rVV10's, whose gap is 0.94 eV with the supercell's settings. These values leave out spin–orbit coupling, which hardly changes the ground state's gap. Unless it is said below, a deep level stays put while those edges move, so its depth changes by that edge's shift.", "The formation energies and levels are from single points in our DFT code with r²SCAN+rVV10, at the same k-point, on the structures that VASP relaxed: the perfect cell's and the defect's at a charge of 0, and also as the trapped hole distorts it. The elements' energies are our DFT code's too, as the chemical potentials are. The structures, the spins, the orbitals that decide which states count and the relaxation that follows a capture are VASP's. So are r²SCAN's own gap and band edges above, and the energy by which the perfect crystal traps a carrier, which therefore compares only roughly with the energies here.", "At the level (+1/0) the hole is localised on a single O (one with 8 Rb neighbours). Its energy is taken from the orbital that it empties, in the distorted cell with that orbital filled, since r²SCAN would spread it out, and moves with the valence-band top from r²SCAN to HSE06.", "At a charge of 0, it has 10 Rb at 3.10 to 4.08 Å, where Te had 12 Rb at 3.71 to 3.92 Å (of which 2 Rb are now 4.21 Å away). At a charge of +1 the defect has the localised hole. 86% of its orbital is on one O. The O's 8 bonds to Rb, of 3.10 to 3.30 Å, change by between −0.09 and +0.30 Å.", "These energies put the crystal 41 meV per atom above its competing phases of other formulas, so it is taken as level with them, which narrows the chemical potentials' range or fixes them.", "At a charge of +1 the defect can capture an electron from the conduction-band bottom, which frees 1.34 eV. The atoms then move, by 3.9 amu^½ Å in mass-weighted distance, and give 0.48 eV to phonons, so the emission peaks at 0.87 eV. Of that relaxation, 0.30 eV is the correction for the cell's size, mostly for the ions' polarisation beyond it. The motion and its forces are only those within the cell. By the forces that set off that motion, the phonons' mean energy is 22 meV, and so the Huang–Rhys factor is 22. That makes the band 0.24 eV wide at half its height in the cold, and 0.38 eV at 300 K. The two states' parabolas cross 0.39 eV up, which is the classical barrier to capture without light. Any error in HSE06's gap passes into these energies. Stiff modes rule the phonons' mean energy, so the Huang–Rhys factor is a lower bound. In our tests in GaN, this method's emission peaks were 0.15 to 0.9 eV too low.", "By this method a hole also traps itself in the perfect crystal, by perhaps 0.21 eV, so no more than the rest of its depth binds it to the defect."]}, "run_times": {"this_property": ["Our DFT code, r²SCAN single point, 2 runs (9 atoms): 4 s (36 k-points) and 12 s (128 k-points) on 4 vCPUs.", "Our DFT code, r²SCAN single point with band energies, 3 runs (9 atoms): from 4 s (36 k-points, bands at 13 k-points) to 14 s (64 k-points, bands at 4 k-points) on 4 vCPUs, summing to 32 s.", "Our DFT code, HSE06 single point with band energies (9 atoms, 75 k-points, bands at 1 k-point): 70 s on 16 vCPUs (Intel Xeon).", "Our DFT code, r²SCAN DFPT Γ-point phonons, permittivity and Born charges with their ground state (9 atoms, 72 k-points, further k-points of its own for the field's response): 58 s on 16 vCPUs (AMD EPYC).", "pydefect, finite-size charge corrections, 16 runs: 2 to 4 s each on 4 vCPUs (AMD EPYC), summing to 42 s.", "Our DFT code, r²SCAN+rVV10 single point, 3 runs (54 atoms, 1 k-point): 67 to 86 s each on 4 vCPUs (Intel Xeon), summing to 3.8 min.", "Our DFT code, r²SCAN+rVV10 single point with band energies, 2 runs (9 atoms, 64 k-points): 14 s (bands at 16 k-points) and 22 s (bands at 4 k-points) on 4 vCPUs (Intel Xeon).", "Its runs, timed or not, include those on the perfect crystal, and any on an element, but not those behind its hull of competing phases."]}}